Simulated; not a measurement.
{"material": "amorphous Ta₀.₆Ti₀.₄O₂.₃ on GaAs", "family": "amorphous insulators on silicon, germanium and other cubic channels", "design": {"channel": "GaAs", "host": "Ta", "guest": "Ti", "share": 0.4, "nitrogen": 0}, "what": "one cell of amorphous Ta₀.₆Ti₀.₄O₂.₃", "formula": "Ta18Ti12O69", "method": "Quenched from the melt with the learned potential PET-MAD, which also gave the vibrations, and relaxed with its cell in r²SCAN (our DFT code). The gap with vibrations is from one snapshot, so its difference from the gap at rest is noisy. A gap is at Γ. It passes over one filled level for every 20 anions, and up to as many empty ones that are spread over fewer than ten atoms. The optical permittivity is from r²SCAN in VASP.", "check_against_measurements": {"summary": "This method failed its check, against internal photoemission from one group on 12 channels and photoemission from seven groups on silicon. Between channels, a change in the insulator's conduction edge over the channel's valence edge was 0.68 eV off (root mean square), where 0.5 was allowed and predicting no change gives 0.70. A change of insulator was 0.69 eV off for electrons, against 0.64, and 0.87 for holes, against 0.92. Without silica, both were about twice as far off as predicting no change. Against internal photoemission, the conduction edges of insulators other than silica lay 0.5 eV too low on silicon, on average, and 0.5 eV too high on germanium. Barriers for holes were 0.7 eV too high on average, and Al₂O₃'s and HfO₂'s on silicon 0.9 to 2.3 eV too high. Nine of the alloy channels weren't compared, SiGe among them. The channel's gap, which the barrier for electrons subtracts, is unchecked, as are the density, the permittivity and the bonds.", "properties": {}}, "caveats": ["By our own rule, a cell is partly crystallised if its cations' strongest Bragg peak is over half a perfect crystal's. Glassy ones have 0.15 to 0.4 of it, and some lie between.", "The hybrid's gaps of these glasses can miss those of real films by about 2 eV either way. Silica's is 9.9 eV against a measured 8.9 (Afanas'ev and Stesmans, 2000)."], "quench_ps": 13.8, "partly_crystallised": false, "density_g_cm3": 5.855, "optical_permittivity_zz": 4.376, "gap_ev": {"r2scan": 3.715, "hse06": 4.892, "dielectric_dependent_pbe0": 5.451, "dielectric_dependent_pbe0_with_vibrations": 5.053}, "cations": {"Ta": {"anions_around": 5.667, "median_bond_angstrom": 1.961}, "Ti": {"anions_around": 5.333, "median_bond_angstrom": 1.895}}, "largest_force_left_ev_angstrom": 0.042, "structure_from_learned_potential": {"lattice_angstrom": [[11.221, 0.0, 0.0], [0.0, 11.221, 0.0], [0.0, 0.0, 11.221]], "sites_fractional": [["O", 0.8822, 0.8917, 0.5647], ["O", 0.4824, 0.0067, 0.7785], ["O", 0.0981, 0.3114, 0.2208], ["Ta", 0.8581, 0.7382, 0.4518], ["Ta", 0.941, 0.0158, 0.4295], ["O", 0.636, 0.3551, 0.0132], ["Ti", 0.4544, 0.5895, 0.2185], ["Ta", 0.7224, 0.8382, 0.6787], ["O", 0.1037, 0.8064, 0.7489], ["O", 0.8303, 0.6615, 0.6247], ["Ti", 0.1975, 0.6778, 0.8204], ["O", 0.2144, 0.3715, 0.7697], ["O", 0.7909, 0.6472, 0.3342], ["Ta", 0.0851, 0.749, 0.1144], ["O", 0.8322, 0.1266, 0.4785], ["O", 0.6909, 0.9143, 0.1239], ["O", 0.2007, 0.8573, 0.1615], ["O", 0.3937, 0.2187, 0.8608], ["O", 0.7532, 0.4118, 0.6726], ["O", 0.4705, 0.9221, 0.2438], ["Ta", 0.1431, 0.4676, 0.6399], ["Ti", 0.154, 0.6352, 0.3819], ["O", 0.4221, 0.8765, 0.4856], ["O", 0.6909, 0.006, 0.6995], ["O", 0.2215, 0.1072, 0.1524], ["O", 0.0433, 0.5346, 0.7858], ["O", 0.3234, 0.5736, 0.3335], ["O", 0.2393, 0.5385, 0.9226], ["Ta", 0.3065, 0.1746, 0.0034], ["O", 0.8923, 0.0357, 0.0152], ["Ti", 0.1738, 0.1935, 0.287], ["O", 0.3465, 0.7187, 0.8592], ["Ta", 0.9156, 0.1744, 0.9071], ["O", 0.842, 0.0719, 0.2636], ["Ta", 0.4094, 0.5817, 0.9509], ["Ti", 0.9655, 0.382, 0.1489], ["Ti", 0.6345, 0.3659, 0.5658], ["O", 0.2716, 0.9318, 0.6515], ["O", 0.6902, 0.3154, 0.2608], ["Ta", 0.3476, 0.4225, 0.4235], ["O", 0.5589, 0.2575, 0.7106], ["O", 0.4734, 0.4107, 0.3075], ["Ti", 0.562, 0.0156, 0.1058], ["Ti", 0.114, 0.4151, 0.9129], ["Ta", 0.7056, 0.5031, 0.0026], ["Ti", 0.3139, 0.9674, 0.2001], ["O", 0.1938, 0.2924, 0.9938], ["O", 0.6206, 0.5244, 0.1786], ["O", 0.106, 0.7217, 0.9582], ["O", 0.5961, 0.1341, 0.2058], ["O", 0.8622, 0.8479, 0.781], ["O", 0.532, 0.7025, 0.3162], ["O", 0.1704, 0.4906, 0.4585], ["O", 0.3945, 0.6803, 0.1016], ["O", 0.9992, 0.3062, 0.8474], ["O", 0.3305, 0.174, 0.6491], ["Ti", 0.2511, 0.92, 0.4876], ["Ta", 0.3262, 0.0484, 0.7534], ["O", 0.2203, 0.6116, 0.6641], ["O", 0.2792, 0.3722, 0.581], ["Ti", 0.5372, 0.3438, 0.1565], ["O", 0.0417, 0.4762, 0.0417], ["O", 0.8278, 0.5023, 0.1224], ["O", 0.6374, 0.0017, 0.3888], ["O", 0.899, 0.869, 0.3451], ["O", 0.81, 0.5236, 0.8712], ["O", 0.6314, 0.2337, 0.4757], ["O", 0.0082, 0.6698, 0.4597], ["O", 0.0542, 0.1131, 0.359], ["O", 0.2104, 0.782, 0.423], ["O", 0.6162, 0.7598, 0.7577], ["O", 0.5824, 0.6054, 0.9542], ["O", 0.0974, 0.6278, 0.2303], ["O", 0.4349, 0.4622, 0.8168], ["O", 0.9784, 0.4425, 0.5978], ["O", 0.9066, 0.2635, 0.0573], ["O", 0.6049, 0.0845, 0.9617], ["Ta", 0.3892, 0.3346, 0.7181], ["Ta", 0.9965, 0.9186, 0.7051], ["O", 0.2319, 0.0568, 0.8927], ["O", 0.6812, 0.7985, 0.503], ["O", 0.4291, 0.4669, 0.0855], ["O", 0.9374, 0.8171, 0.1205], ["Ta", 0.6147, 0.1193, 0.7983], ["O", 0.397, 0.0137, 0.0589], ["Ta", 0.5485, 0.8521, 0.3902], ["Ta", 0.7542, 0.4778, 0.2956], ["O", 0.2893, 0.2806, 0.3666], ["Ta", 0.8732, 0.5202, 0.7095], ["O", 0.9044, 0.4117, 0.3074], ["O", 0.4744, 0.4151, 0.562], ["O", 0.7715, 0.1915, 0.8325], ["O", 0.995, 0.0603, 0.7931], ["Ta", 0.7029, 0.1505, 0.3473], ["O", 0.6895, 0.4664, 0.4517], ["O", 0.076, 0.9754, 0.5427], ["O", 0.2723, 0.0184, 0.3564], ["Ti", 0.8445, 0.9546, 0.1414], ["O", 0.421, 0.2447, 0.1096]]}, "structure_after_r2scan": {"lattice_angstrom": [[11.534, -0.003, -0.357], [-0.003, 10.969, 0.246], [-0.357, 0.246, 11.08]], "sites_fractional": [["O", 0.9052, 0.8833, 0.5798], ["O", 0.4614, 0.0223, 0.739], ["O", 0.0804, 0.2801, 0.2193], ["Ta", 0.8805, 0.7298, 0.4704], ["Ta", 0.9439, 0.0247, 0.4527], ["O", 0.6275, 0.3583, 0.0134], ["Ti", 0.4557, 0.5777, 0.2231], ["Ta", 0.7406, 0.8117, 0.6858], ["O", 0.1171, 0.8465, 0.7634], ["O", 0.8473, 0.6511, 0.6372], ["Ti", 0.1833, 0.692, 0.818], ["O", 0.2028, 0.3774, 0.7565], ["O", 0.8053, 0.6418, 0.3489], ["Ta", 0.0836, 0.7533, 0.1095], ["O", 0.8353, 0.1442, 0.4757], ["O", 0.695, 0.9009, 0.1445], ["O", 0.2141, 0.8449, 0.1491], ["O", 0.3804, 0.2241, 0.8493], ["O", 0.7602, 0.3899, 0.6695], ["O", 0.4806, 0.9064, 0.2369], ["Ta", 0.1422, 0.487, 0.6342], ["Ti", 0.1588, 0.6272, 0.3772], ["O", 0.456, 0.8527, 0.494], ["O", 0.6842, 0.9819, 0.6925], ["O", 0.226, 0.0984, 0.1441], ["O", 0.0523, 0.5502, 0.7863], ["O", 0.3206, 0.5686, 0.3322], ["O", 0.2403, 0.5415, 0.9285], ["Ta", 0.2993, 0.1699, 0.9907], ["O", 0.8577, 0.0543, 0.0296], ["Ti", 0.1751, 0.1685, 0.2866], ["O", 0.3347, 0.7325, 0.859], ["Ta", 0.8947, 0.1901, 0.916], ["O", 0.845, 0.0828, 0.2713], ["Ta", 0.4076, 0.5966, 0.9508], ["Ti", 0.9612, 0.3853, 0.1556], ["Ti", 0.6367, 0.3458, 0.561], ["O", 0.2556, 0.9634, 0.6063], ["O", 0.6844, 0.3119, 0.262], ["Ta", 0.3433, 0.4133, 0.4237], ["O", 0.5558, 0.2561, 0.7164], ["O", 0.4613, 0.4018, 0.3043], ["Ti", 0.5657, 0.0001, 0.1042], ["Ti", 0.1164, 0.4284, 0.9127], ["Ta", 0.6979, 0.5099, 0.0007], ["Ti", 0.3263, 0.9564, 0.1863], ["O", 0.1756, 0.279, 0.9773], ["O", 0.6181, 0.5203, 0.1819], ["O", 0.0871, 0.7177, 0.9537], ["O", 0.598, 0.132, 0.1859], ["O", 0.8675, 0.8518, 0.8015], ["O", 0.5438, 0.6834, 0.3237], ["O", 0.1622, 0.4721, 0.4488], ["O", 0.3983, 0.6836, 0.1042], ["O", 0.9579, 0.3428, 0.8381], ["O", 0.3121, 0.2158, 0.6271], ["Ti", 0.3024, 0.9009, 0.4704], ["Ta", 0.3094, 0.0736, 0.7231], ["O", 0.1999, 0.6459, 0.661], ["O", 0.3114, 0.4602, 0.5944], ["Ti", 0.5343, 0.3383, 0.1516], ["O", 0.043, 0.4709, 0.0431], ["O", 0.8215, 0.5162, 0.1246], ["O", 0.647, 0.9922, 0.3786], ["O", 0.8998, 0.8739, 0.363], ["O", 0.7934, 0.5234, 0.87], ["O", 0.6287, 0.2103, 0.4785], ["O", 0.0277, 0.6637, 0.4678], ["O", 0.0762, 0.0687, 0.369], ["O", 0.2218, 0.7773, 0.4109], ["O", 0.6342, 0.7314, 0.756], ["O", 0.5754, 0.6198, 0.9588], ["O", 0.0883, 0.6232, 0.2275], ["O", 0.4339, 0.4745, 0.821], ["O", 0.9826, 0.4386, 0.6025], ["O", 0.8833, 0.2844, 0.0585], ["O", 0.6008, 0.0449, 0.9436], ["Ta", 0.4003, 0.3505, 0.7155], ["Ta", 0.9916, 0.9453, 0.7373], ["O", 0.2336, 0.0551, 0.8684], ["O", 0.701, 0.7885, 0.505], ["O", 0.4294, 0.4687, 0.0845], ["O", 0.9536, 0.8425, 0.1282], ["Ta", 0.6114, 0.0956, 0.784], ["O", 0.399, 0.0119, 0.0494], ["Ta", 0.5712, 0.8352, 0.3892], ["Ta", 0.7557, 0.4817, 0.298], ["O", 0.275, 0.269, 0.3754], ["Ta", 0.8831, 0.4823, 0.7275], ["O", 0.8997, 0.4034, 0.31], ["O", 0.48, 0.3888, 0.548], ["O", 0.759, 0.1833, 0.8248], ["O", 0.9923, 0.0762, 0.8452], ["Ta", 0.7064, 0.1494, 0.3446], ["O", 0.6858, 0.4547, 0.4474], ["O", 0.0297, 0.0557, 0.6042], ["O", 0.3039, 0.0117, 0.3445], ["Ti", 0.8416, 0.9589, 0.1598], ["O", 0.4134, 0.2455, 0.0944]]}, "run_times": ["r²SCAN and HSE06 on the channel's crystal in our DFT code (8 atoms): 46 s on 16 vCPUs (Intel Xeon).", "melt, quench and vibrations of the glass with PET-MAD, 6 runs (99 atoms): 1,526 to 2,087 s each on 4 vCPUs (AMD EPYC).", "r²SCAN relaxation of the glass in our DFT code, 6 runs (99 atoms): 142 to 1,364 s each on 16 vCPUs (AMD EPYC, Intel Xeon).", "levels of the glass in our DFT code, once with HSE06 and twice with dielectric-dependent PBE0, 6 runs (99 atoms): 264 to 452 s each on 16 vCPUs (AMD EPYC, Intel Xeon).", "melt and quench of the insulator on the channel with PET-MAD, 10 runs (232 atoms): 645 to 1,286 s each on 16 vCPUs (AMD EPYC, Intel Xeon).", "r²SCAN relaxation of the stack in our DFT code, 10 runs (232 atoms): 216 to 870 s each on 16 vCPUs (AMD EPYC, Intel Xeon)."]}